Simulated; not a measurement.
{"formula": "NaSc(SeO3)2", "space_group": "Pnma", "property": "relaxed structure and ground state", "method": {"name": "PBE", "program": "dft", "in_general": "The crystal is relaxed with density functional theory in a plane-wave PAW code, using PBE, a GGA functional, with spin. DFT starts from a learned potential's guess (PET-MAD or PET-OMat) where that lies near the starting structure, and from the starting structure too where the guess goes far. A few collinear magnetic orders are tried wherever a moment survives, and the relaxation keeps the starting symmetry unless such an order lowers it. All this is at 0 K, for perfectly ordered crystals, without zero-point energy, spin–orbit coupling, a Hubbard U or long-range dispersion forces."}, "structure": {"cell": {"a": 13.023, "b": 5.561, "c": 8.327}, "sites": [["Na", "4c", 0.1045, 0.25, 0.0161], ["Sc", "4c", 0.3968, 0.25, 0.1987], ["Se", "4c", 0.2092, 0.25, 0.4982], ["Se", "4c", 0.4321, 0.25, 0.7828], ["O", "4c", 0.335, 0.25, 0.4348], ["O", "4c", 0.4716, 0.25, 0.9787], ["O", "8d", -0.0004, 0.5125, 0.2015], ["O", "8d", 0.2136, 0.0069, 0.6262]], "relaxed_in": "PBE", "starting_structure": "a measured one from the Crystallography Open Database", "before_relaxation": {"space_group": "Pnma", "cell": {"a": 12.807, "b": 5.465, "c": 8.141}, "sites": [["Na", "4c", 0.1139, 0.25, 0.0119], ["Sc", "4c", 0.4001, 0.25, 0.1999], ["Se", "4c", 0.2076, 0.25, 0.4948], ["Se", "4c", 0.4312, 0.25, 0.7818], ["O", "4c", 0.3338, 0.25, 0.4359], ["O", "4c", 0.4751, 0.25, 0.9762], ["O", "8d", 0.0029, 0.5123, 0.1993], ["O", "8d", 0.2102, 0.0089, 0.6233]]}}, "values": {"volume_Å3_per_atom": 15.07, "density_g_per_cm3": 3.55, "formation_energy_eV_per_atom": -1.721, "band_gap_eV": 3.9, "least_direct_gap_eV": 3.91, "magnetic_order": "none"}, "measured": ["Measured at 298 K: a = 12.807 Å, b = 5.465 Å and c = 8.141 Å (Song and Ok, Inorganic Chemistry, 2015; COD 4342919). The relaxed volume is 5.8% larger. In the measured cell, the relaxed fractional coordinates put every atom within 0.13 Å of its measured place."], "notes_on_the_results": {"notes": ["Relaxed NaSc(SeO₃)₂: space group Pnma, 40 atoms in the primitive cell, 15.07 Å³ per atom, 3.55 g/cm³", "Neighbours: Na has 8 O at 2.53 to 2.97 Å [1 more O at 3.53 Å]. Sc has 6 O at 2.08 to 2.15 Å [ScO₆ octahedron, angles 83 to 94°]. Se1 and Se2 have 3 O at 1.71 to 1.73 Å [SeO₃ trigonal pyramid]. O1 has 1 Se at 1.72 Å, 1 Sc at 2.12 Å (Se–O–Sc 130°) and 2 Na at 2.97 Å. O2 has 1 Se at 1.71 Å and 1 Sc at 2.08 Å (Se–O–Sc 134°). O3 has 1 Se at 1.73 Å, 1 Sc at 2.15 Å (Se–O–Sc 133°) and 2 Na at 2.53 and 2.62 Å. O4 has 1 Se at 1.72 Å, 1 Sc at 2.11 Å (Se–O–Sc 133°) and 1 Na at 2.91 Å. The shortest Na–Sc distance is 3.60 Å and Na–Na 3.90 Å.", "Formation energy: −1.721 eV per atom, from bcc Na (space group Im-3m), hcp Sc (space group P6_3/mmc), trigonal Se (space group P3_121) and O₂ molecules.", "Magnetism: no moments survive from a start with parallel spins.", "Band gap (PBE): 3.90 eV, indirect, from Γ to a point near k = (0, 0.07, 0.42). The least direct gap is 3.91 eV, at Γ. Here k is in the reciprocal axes of the conventional cell."]}, "run_times": {"this_calculation": ["The learned potential PET-MAD, first guess at the structure, which DFT may not use (40 atoms): 17 s on 4 vCPUs (AMD EPYC).", "PBE single point, 2 runs (40 atoms): 22 s (60 k-points) and 31 s (24 k-points, spin-polarised) on 4 vCPUs (AMD EPYC).", "PBE relaxation (40 atoms, 24 k-points, 9 steps): 16 s on 16 vCPUs (AMD EPYC).", "PBE single point with band energies, 2 runs (40 atoms, 16 k-points): 12 s (bands at 20 k-points) and 14 s (bands at 43 k-points) on 16 vCPUs (AMD EPYC).", "PBE single point with band energies (40 atoms, 16 k-points, bands at 12 k-points): 21 s on 4 vCPUs (AMD EPYC).", "Together these used 17 vCPU-minutes."]}}